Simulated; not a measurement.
{"formula": "ScAgAu2", "space_group": "Pmmn", "property": "Bader charges", "method": {"name": "r²SCAN, with Bader's analysis of the density", "program": "our DFT code", "known_error": "In our tests on over 100 crystals, our DFT code's and VASP's mean charges of an element differed by 0.01 e in the median, and by about 0.3 e at most, in perchlorates, where our DFT code's match a calculation with all the electrons."}, "notes": ["A Bader charge is not an oxidation state: in a salt it's usually smaller, and in an alloy it also counts how the atoms share the space.", "Our own script averages the atoms' charges, and gives any maximum of the density on a bond between two like atoms of a non-metal or metalloid to those atoms.", "Electrons between the atoms, as in an electride, count as an atom's unless the density has a maximum there.", "The values leave out spin–orbit coupling."], "values": {"mean_charges_e": {"Sc": 1.7, "Ag": -0.1, "Au": -0.8}, "mean_basin_volumes_Å3": {"Sc": 10.5, "Ag": 17.4, "Au": 22.1}}, "structure": {"origin_choice": 2, "cell": {"a": 4.802, "b": 6.103, "c": 4.92}, "sites": [["Sc", "2a", 0.25, 0.25, 0.177], ["Ag", "2b", 0.25, 0.75, 0.1832], ["Au", "4e", 0.25, 0.5021, 0.6827]], "relaxed_in": "r²SCAN", "starting_structure": "a calculated one from the Open Quantum Materials Database"}, "ground_state": {"method": "r²SCAN", "program": "our DFT code", "energy_above_hull_meV_per_atom": 77, "magnetic_order": "none"}, "run_times": {"this_property": ["Our DFT code, r²SCAN single point with Bader charges (8 atoms, 588 k-points): 17 s on 4 vCPUs (AMD EPYC)."]}}